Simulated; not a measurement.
{"fragment": "CH2CH2OH", "formula": "C2H5O", "covered_by": "CH2CHCH2*, 3 in the cell, or 2.9 a nm²", "face": "Ir(111)", "about": "Part of a network of reactions for the thermal atomic layer deposition of Ir on itself. The slab was cut from the crystal at rev-vdW-DF2's lattice (a = 3.859 Å), and is 11.1 Å thick, with its lowest 67% of atoms held. In rev-vdW-DF2's tests of this slab with Cl, CO and an adatom, a finer k-mesh than the energies' moved an energy of adsorption by up to 0.02 eV (1.0%), a wider cell (where the site was the same) by 0.05 eV (2.3%), and more held layers by 0.06 eV (2.9%), where the percentages are of those energies' mean size.", "method": "Plane-wave PAW DFT in our DFT code. rev-vdW-DF2 made the structures and vibrations, from starts that learned potentials proposed, and r²SCAN+rVV10, optB88-vdW and RPBE are single points on those structures. optB88-vdW is close kin to rev-vdW-DF2, so their agreement shows little. RPBE has no dispersion, so it binds large fragments too weakly, to the slab and to each other. A star marks what is adsorbed. Energies are electronic, with no zero-point energy unless they say so. PET-MAD ran with D3 dispersion. The slab is Ir96, with its lowest 64 atoms held, in a cell of 1.03 nm² by 30 Å, with a dipole correction. Its k-mesh is 2×2 shifted for structures and 3×3 shifted for energies, which are extrapolated from a Gaussian smearing of 0.2 eV. Each energy had a search for lower electronic states. rev-vdW-DF2's also tested for a magnet, and the other methods have spin only where it found one. In a bond or a structure the slab's atoms are marked (s) and the layer's (l), and z is from the slab's highest atom under the layer alone. Atoms count as bonded within 1.22 times the sum of their covalent radii plus 0.1 Å, and hollows of different stacking aren't told apart. Wavenumbers are with the slab held still, so by the reduced mass the stretch of a bond to one of its atoms is too low, by up to about half where that atom is much the lighter. The layer is held still too, so the stretch of a heavy atom's bond to one of its light atoms can be several times too low. The layer's copies are spectators, and whatever the equation names is added to them. Every structure has that same count, which stay whole on the slab but are arranged anew, and its energy is taken against the layer alone, as its own search arranged it, which needn't be the lowest way. What is added can squeeze the spectators into the rest of a small cell, which can cost more than on a wide face at this coverage. Only a metal atom that is added, bare or in a complex, may bond to spectators, and not if one of its ligands is their like. Any other bond to one counts as another species, and so as another step. Whether such a layer would form, or last at a process's temperature, isn't tested here.", "the_layer_alone_in_rev-vdW-DF2": {"copies_by_their_bonds": {"C to 1 Ir (×3)": 3}}, "known_errors": ["Against 9 binding energies of H, O and small molecules on Ru, Rh and Ir, derived from measurements, the mean absolute error was 0.33 eV (29% of the mean size) in rev-vdW-DF2, 0.49 (43%) in r²SCAN+rVV10, 0.33 (29%) in optB88-vdW and 0.29 (25%) in RPBE. In rev-vdW-DF2, all of them were too strong. RPBE's error is mostly that of NH₃ and two alkanes, which it binds too weakly or not at all. In rev-vdW-DF2, 7 differences between them of over 0.2 eV (0.61 on average) were 25% off, and 100% had the right sign. So rev-vdW-DF2 missed our pass mark (0.2 eV and 25%, with differences under 50% off and 85% right in sign). Trends between faces are barely tested. No measured case had a halogen, a precursor or a large ligand, or was on Mo or a compound.", "That check is of clean faces. Among spectators only two values were checked, water's binding among O on Ru and CO's barrier to burning among O on Rh (with 0.44 of a layer, against the measured 0.5), and the mean absolute error was 0.18 eV (20% of the mean size) in rev-vdW-DF2, 0.33 (37%) in r²SCAN+rVV10, 0.18 (21%) in optB88-vdW and 0.27 (30%) in RPBE. These are too few for a pass.", "A lower arrangement may exist. A fragment that is no step's reactant has seldom had such a start.", "Of 161 random states and tops on covered faces, a search twice as long from another seed found one lower by over 0.1 eV for 29 (18%), by 1.12 eV at most, and only a higher one for 25. It found one for 1 of the 2 that had none.", "In 14 random cases with no spin in the narrower cells, VASP's r²SCAN+rVV10 gave the saddles' heights over their two ends within 0.008 eV of this program's on average (1.0% of their mean size), and 0.04 eV at worst."], "search": "The learned potential PET-MAD relaxed 72 starts, and then 32 changes to the lowest. Some were set aside, as it bonded to a spectator (10 starts); a spectator broke up (7 starts); it broke up (3 starts). Another learned potential relaxed the lowest again. DFT relaxed 5 of the proposed structures.", "reaction": "2 CH4(g) + H2O(g) → CH2CH2OH* + 2.5 H2(g)", "its_energy_eV": {"covered": {"rev-vdW-DF2": 1.51, "r²SCAN+rVV10": 1.56, "optB88-vdW": 1.56, "RPBE": 3.4, "range": "1.89 eV, 94% of their mean size (0.05 eV without RPBE)", "signs": "agree"}, "clean": {"rev-vdW-DF2": 1.15, "r²SCAN+rVV10": 1.1, "optB88-vdW": 1.13, "RPBE": 2.41}}, "rise_from_the_clean_face_eV": {"rev-vdW-DF2": 0.36, "r²SCAN+rVV10": 0.45, "optB88-vdW": 0.43, "RPBE": 0.99, "range": "0.63 eV, 113% of their mean size (0.09 eV without RPBE)", "signs": "agree"}, "in_rev-vdW-DF2": {"bonded": "C to 1 Ir; O to 1 Ir", "bonded_on_the_clean_face": "C to 1 Ir; O to 1 Ir", "bonds_to_the_slab_Å": {"C1–Ir(s)": [2.12], "O7–Ir(s)": [2.24]}, "own_bonds_Å": {"C1–H2": 1.1, "C1–H3": 1.1, "C1–C4": 1.51, "C4–H5": 1.11, "C4–H6": 1.1, "C4–O7": 1.46, "O7–H8": 0.98}, "bader_charge_e": -0.11, "bader_charges_e": {"C1": -0.11, "H2": -0.01, "H3": 0.01, "C4": 0.42, "H5": 0.01, "H6": 0.03, "O7": -1.01, "H8": 0.56}, "work_function_eV": {"the_layer_alone": 4.14, "with_it": 4.16}, "wavenumbers_cm-1": "112 116 162 246 266 417 491 563 697 852 910 1009 1057 1094 1214 1279 1335 1388 1414 2893 2923 2941 2977 3536", "to_the_nearest_spectators_Å": ["H8–H(l) 1.91", "H3–H(l) 1.99", "H2–H(l) 2.03"], "structure_Å": "C1 0.00 0.00 2.02; H2 -0.13 -1.03 2.40; H3 -0.84 0.60 2.41; C4 1.27 0.60 2.58; H5 1.33 0.48 3.68; H6 1.36 1.67 2.32; O7 2.49 0.00 2.03; H8 2.48 -0.97 2.21; Ir(s) -0.18 -0.03 -0.10; Ir(s) 2.56 -0.01 -0.21; H(l) 3.49 -2.55 2.53; H(l) -2.82 0.38 2.47; H(l) -1.60 -2.42 2.50"}, "run_times": ["a search for a fragment's layers with the learned potential PET-MAD (152 atoms): 3,305 s on 16 vCPUs (AMD EPYC).", "anneals by molecular dynamics, and relaxations with a learned potential, and not DFT (120 atoms): 92 s on one shared H100.", "relaxations with a learned potential, and not DFT, 2 runs (120 to 128 atoms): 1 to 2 s each on one shared H100.", "rev-vdW-DF2 relaxation of a slab in our DFT code, 9 runs (120 to 128 atoms): 122 to 999 s each on 16 vCPUs (AMD EPYC, Intel Xeon).", "rev-vdW-DF2 single point on a slab in our DFT code, with a search for lower electronic states, 3 runs (120 to 128 atoms): 51 to 1,516 s each on 16 vCPUs (AMD EPYC, Intel Xeon).", "a search for a fragment's poses with the learned potential PET-MAD (104 atoms): 1,037 s on 16 vCPUs (AMD EPYC).", "a search for a fragment's poses among spectators with the learned potential PET-MAD (128 atoms): 822 s on 16 vCPUs (Intel Xeon).", "r²SCAN+rVV10 single point on a slab in our DFT code, with a search for lower electronic states, 2 runs (120 to 128 atoms): 239 to 1,115 s each on 16 vCPUs (AMD EPYC, Intel Xeon).", "optB88-vdW single point on a slab in our DFT code, with a search for lower electronic states, 2 runs (120 to 128 atoms): 108 to 169 s each on 16 vCPUs (AMD EPYC).", "RPBE single point on a slab in our DFT code, with a search for lower electronic states, 2 runs (120 to 128 atoms): 60 to 62 s each on 16 vCPUs (AMD EPYC).", "rev-vdW-DF2 force constants of an adsorbate by finite differences in our DFT code, 2 runs (128 atoms): 712 to 921 s each on 16 vCPUs (AMD EPYC, Intel Xeon)."]}